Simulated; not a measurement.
{"formula": "V3GeN", "space_group": "Cmcm", "property": "dilute substitutional solute", "of": {"solute": "Cu"}, "method": {"name": "r²SCAN supercell, relaxed in a fixed cell and corrected for its strain", "program": "dft", "known_error": "In pure non-magnetic metals, plain r²SCAN missed 22 measured heats of solution by 0.13 eV on average and up to 0.5, 32 changes of volume by 0.6 Å³ and up to 3.8, with transition metals' the worst, and 18 bindings with a vacancy by 0.07 eV and up to 0.2, and all three heats at saturation were 0.3 to 0.7 eV too high; no compound was checked."}, "notes": ["One atom of Cu took the place of one of Ge or V or N in a supercell of 80 atoms that repeats every 9.8 Å, and the atoms were relaxed in the fixed cell. Each of four unlike sites was calculated.", "An element's sites are numbered in the order in which the structure lists them."], "caution": "Some of these results are doubtful; see the notes after them.", "values": {"replaces": "Ge", "heat_of_solution_from_its_element_eV": 0.56, "chemical_potential_of_the_replaced_atom_for_that_heat_from_its_element_eV": -0.23, "heat_of_solution_at_saturation_eV": 0.56, "change_of_volume_Å3_per_solute_atom": -2.0}, "structure": {"cell": {"a": 3.031, "b": 10.037, "c": 7.709}, "sites": [["V", "4c", 0, 0.0359, 0.25], ["V", "8f", 0, 0.3734, 0.0459], ["Ge", "4c", 0, 0.7421, 0.25], ["N", "4a", 0, 0, 0]], "relaxed_in": "r²SCAN", "starting_structure": "a calculated one from the Materials Project"}, "ground_state": {"method": "r²SCAN", "program": "dft", "energy_above_hull_meV_per_atom": 15, "magnetic_order": "none"}, "notes_on_the_results": {"notes": ["Its heat of solution on Ge is 0.56 eV, counted from fcc Cu (space group Fm-3m). That is for the growth of the host that favours the solute most, with a chemical potential, counted from the element at 0 K, of −0.23 eV for Ge, in equilibrium with solid VN from the Materials Project, solid V₂N from the Materials Project and solid V₁₀Ge₆N (structure by analogy). The heat would be 1.35 eV on V2, 1.56 eV on V1 and 3.72 eV on N, in the growth that favours each. None of the compounds of Cu that were calculated would form first in that growth, so the heat at saturation is the same. The higher the heat at saturation, the less dissolves.", "With the Cu on Ge, relaxing moves the nearest atoms: 9 V by between 0.10 Å inwards and 0.05 Å outwards; 2 Ge by 0.11 Å inwards. The Cu stays on the site, and as nearest neighbours has 9 V at 2.55 to 2.83 Å and 2 Ge at 2.92 Å. By the cell's stress and the host's bulk modulus, each atom of Cu would shrink the crystal by 2.0 Å³, or 17% of a mean atom's volume. The solute is set against the supercell relaxed without it, which lies 0.06 eV under the undistorted crystal. The Cu itself has next to no moment. The cell has a net moment of 0.57 μB. The host's largest moments, up to 0.43 μB, are on 2 V at 2.6 Å from the solute's site. The heat is that of this magnetic state, though a real metal may screen such moments, and the functional may overstate them.", "On V2 the Cu would change the volume by +2.4 Å³, and has 2 N at 2.28 Å and 3 Ge at 2.46 Å. On V1 it would change the volume by +1.7 Å³, and has 2 N at 2.03 Å.", "With the Cu on N, a check fails. It changes the moments of atoms over 5.1 Å away by up to 0.7 μB, so the supercell has left the crystal's magnetic state. That bears only on a much dearer site's figure.", "No site between the atoms was calculated. Each cell was relaxed again after the Cu had been pushed 0.3 Å off its place, so that no symmetry could hold it. That lowered the cell's energy by 0.07 eV for the lone Cu on V1 and 0.41 eV for the lone Cu on N, and the results above are for those forms. A lower form may still have been missed. Zero-point motion and the entropy of vibrations are left out."]}, "run_times": {"this_property": ["Choice of a supercell: 2 s on 16 vCPUs (AMD EPYC).", "r²SCAN single point (10 atoms, 1,200 k-points): 4 s on one H100 GPU.", "r²SCAN single point, 17 runs: from 57 s (10 atoms, 1,200 k-points) to 39 min (80 atoms, 150 k-points, spin-polarised) on 16 vCPUs (Intel Xeon), summing to 2.9 h.", "r²SCAN single point, 2 runs (80 atoms, 150 k-points, spin-polarised): 27 min each on 32 vCPUs (Intel Xeon).", "r²SCAN relaxation in a fixed cell, 18 runs (80 atoms, 3×3×3 k-mesh): from 58 s (5 steps) to 33 min (spin-polarised, 7 steps) on 16 vCPUs (Intel Xeon), summing to 2.5 h.", "Together these used 115 vCPU-hours and 4 s of an H100.", "Its runs, timed or not, include those on the perfect crystal, but not any shared ones behind its elements' energies and its competing phases."]}}